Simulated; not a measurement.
{"material": "amorphous Si₇₁Mg₂₉ oxide", "family": "silicate glasses and oxynitrides", "design": {"base": "Si", "second": "Mg", "second_percent": 29, "third": null, "third_percent": 0, "fourth": null, "fourth_percent": 0, "nitrogen": 0}, "nominal_atomic_percent": {"Mg": 10.7, "O": 63.1, "Si": 26.2}, "method": "One cell of this glass, which learned potentials quenched from the melt and DFT then relaxed. One cell's values scatter about the glass's. Springs kept the hot anions from pairing. So fast a quench leaves more disorder than a real glass has, and the composition may really crystallise or unmix. VASP then calculated the cells in r²SCAN+rVV10 at one k-point, without spin. A cell counts as relaxed if no force is over 0.15 eV/Å. A learned potential proposes how the ions follow a strain or a field, and directions in which it slides are pinned. That can leave one cell's modulus a fifth too high. The moduli are Voigt's averages, an upper bound. Neighbours are counted within 1.32 times the cation's usual distance to its three nearest anions, and their means are over the cations. The mean bond length averages each kind of bond's median. The formation energy is from the elements' crystals and molecules, whose runs had their own cutoff and k-meshes, with no correction. The electrons' responses are plain r²SCAN's. The spectrum is of independent electrons on a finer mesh, with the empty bands raised by HSE06's shift. Tauc's line is fitted where α is 30,000 to 200,000 per cm, and no gap is given where it ends well below the cells' lowest transitions. The index is at 633 nm, from ε∞ in a finite field, with that spectrum's dispersion.", "check_against_measurements": {"summary": "Against measurements on dense films and bulk glasses of oxides and oxynitrides, this method's mean error, and its root-mean-square error in a change, were: density 1% low and 5% (45 cases); Young's modulus 18% low and 21% (29 cases); index 1% high and 3% (34 cases); dielectric constant κ 3% low and 37% (76 cases); Tauc gap 13% low and 23% (31 cases, and 1 with no value). Over amorphous materials of all sorts, they were 1% high and 2% for 50 bond lengths, and 1% high and 13% for 53 coordination numbers. No formation energy or thermal conductivity was compared.", "properties": {"density": {"bar": "met", "least_change_taken_as_resolved": "12%"}, "Young's modulus": {"bar": "missed, with an error in a change of 21% (23% among films), against a bar of 11% and 64% for predicting no change", "least_change_taken_as_resolved": "26%"}, "refractive index": {"bar": "missed, with an error in a change of 4.1% among films, against a bar of 3.5% and 19% for predicting no change", "least_change_taken_as_resolved": "7%"}, "dielectric constant κ": {"bar": "missed, with an error in a change of 37% (45% among films), against a bar of 15% and 90% for predicting no change", "least_change_taken_as_resolved": "57%"}, "Tauc gap": {"bar": "missed, with an error in a change of 23%, against a bar of 9% and 39% for predicting no change", "least_change_taken_as_resolved": "26%"}, "mean bond length": {"bar": "missed, with an error in a change of 2.7% among films, against a bar of 2% and 22% for predicting no change", "least_change_taken_as_resolved": "4%"}, "mean coordination number": {"bar": "missed, with an error in a change of 13% (15% among films), against a bar of 10% and 69% for predicting no change", "least_change_taken_as_resolved": "17%"}}}, "atoms_in_the_cell": {"Mg": 11, "O": 63, "Si": 26}, "density_g_per_cm3": 2.534, "youngs_modulus_gpa": 79.026, "mean_coordination": 4.324, "mean_bond_length_angstrom": 1.772, "formation_energy_ev_per_atom": -2.958, "static_dielectric_constant": 5.545, "refractive_index": 1.537, "tauc_gap_ev": 6.465, "bulk_modulus_gpa": 59.145, "shear_modulus_gpa": 30.935, "electronic_dielectric_constant": 2.333, "hse06_gap_between_levels_at_gamma_ev": 5.713, "failures": [], "structure_from_the_learned_potential": {"cubic_cell_side_angstrom": 10.973, "positions_angstrom": {"Mg": [[9.83, 2.032, 6.423], [3.88, 10.835, 10.874], [1.542, 0.467, 8.265], [6.845, 8.245, 3.581], [8.933, 2.697, 3.6], [2.395, 2.54, 0.144], [2.952, 4.507, 2.051], [7.771, 3.21, 9.357], [8.228, 10.772, 2.97], [0.952, 3.599, 3.886], [6.338, 5.818, 9.102]], "O": [[9.652, 5.047, 1.031], [9.518, 5.644, 7.161], [6.703, 9.629, 7.595], [4.047, 3.603, 0.504], [8.602, 8.696, 2.939], [1.224, 3.959, 0.802], [1.37, 7.496, 5.325], [7.93, 5.031, 10.03], [10.661, 1.36, 8.087], [4.192, 9.483, 1.724], [7.513, 1.798, 2.634], [4.141, 2.108, 9.475], [0.202, 9.931, 5.238], [1.5, 3.824, 8.03], [2.842, 7.894, 9.342], [1.556, 5.482, 3.428], [2.94, 7.783, 3.331], [4.715, 3.355, 6.988], [2.668, 3.986, 5.665], [9.224, 3.708, 5.208], [10.384, 10.317, 2.663], [1.312, 1.544, 9.926], [7.809, 0.22, 0.767], [6.524, 2.494, 0.064], [8.578, 3.187, 7.587], [9.585, 0.921, 4.504], [5.824, 3.96, 9.208], [10.024, 2.886, 10.572], [9.968, 0.331, 10.341], [6.19, 6.902, 7.468], [0.248, 7.784, 3.024], [0.621, 2.565, 5.707], [5.335, 0.746, 1.458], [1.299, 0.733, 3.661], [2.559, 5.459, 9.955], [5.507, 10.425, 9.895], [2.544, 2.82, 3.012], [4.817, 5.648, 5.498], [10.441, 3.062, 2.475], [9.786, 7.216, 9.361], [5.422, 0.906, 7.574], [2.764, 1.72, 7.209], [7.041, 5.165, 1.648], [4.625, 4.966, 2.841], [1.693, 9.357, 7.29], [2.682, 0.875, 1.23], [8.127, 7.155, 0.455], [6.3, 10.136, 3.336], [3.146, 7.114, 0.894], [3.364, 5.604, 7.565], [8.369, 9.285, 9.971], [4.255, 8.812, 7.277], [5.063, 6.648, 10.185], [5.474, 7.371, 2.326], [0.879, 6.352, 8.084], [7.643, 0.683, 9.074], [2.965, 10.442, 9.119], [7.201, 5.061, 6.263], [6.189, 8.017, 5.466], [10.361, 8.133, 6.955], [3.85, 0.428, 3.558], [6.831, 6.184, 4.034], [10.249, 8.547, 0.731]], "Si": [[3.931, 7.892, 2.069], [4.309, 2.031, 7.824], [5.804, 8.422, 7.036], [10.325, 6.809, 7.898], [10.716, 1.639, 9.708], [8.444, 10.85, 10.269], [3.957, 4.669, 6.389], [4.952, 10.656, 2.653], [9.179, 8.042, 10.599], [10.631, 3.735, 0.999], [10.898, 0.043, 4.059], [3.012, 9.08, 8.288], [3.515, 6.757, 10.305], [5.097, 3.188, 10.38], [5.937, 5.762, 2.691], [0.683, 8.695, 6.156], [10.104, 8.713, 2.347], [6.234, 10.859, 8.579], [6.304, 6.275, 5.671], [8.64, 4.413, 6.533], [6.791, 1.426, 1.261], [1.807, 2.997, 6.646], [2.032, 5.313, 8.442], [1.523, 7.045, 3.744], [2.601, 1.239, 2.807], [8.185, 5.535, 0.545]]}}, "structure_relaxed_by_dft": {"cubic_cell_side_angstrom": 10.954, "positions_angstrom": {"Mg": [[9.795, 2.013, 6.41], [3.879, 10.812, 10.857], [1.535, 0.456, 8.26], [6.847, 8.223, 3.559], [8.912, 2.704, 3.592], [2.399, 2.538, 0.144], [2.935, 4.506, 2.051], [7.754, 3.193, 9.339], [8.22, 10.761, 2.993], [0.949, 3.594, 3.886], [6.328, 5.803, 9.077]], "O": [[9.639, 5.044, 1.034], [9.507, 5.63, 7.145], [6.708, 9.633, 7.563], [4.042, 3.611, 0.505], [8.606, 8.675, 2.95], [1.228, 3.959, 0.798], [1.357, 7.479, 5.327], [7.915, 5.016, 10.01], [10.64, 1.356, 8.073], [4.184, 9.462, 1.728], [7.497, 1.799, 2.641], [4.125, 2.109, 9.457], [0.198, 9.921, 5.233], [1.487, 3.817, 8.01], [2.868, 7.881, 9.328], [1.55, 5.468, 3.427], [2.953, 7.761, 3.347], [4.696, 3.352, 6.955], [2.643, 3.98, 5.644], [9.207, 3.708, 5.193], [10.368, 10.312, 2.653], [1.315, 1.547, 9.91], [7.802, 0.223, 0.771], [6.517, 2.492, 0.061], [8.556, 3.175, 7.573], [9.56, 0.922, 4.492], [5.815, 3.943, 9.169], [10.0, 2.881, 10.563], [9.961, 0.324, 10.327], [6.179, 6.905, 7.454], [0.276, 7.786, 3.01], [0.606, 2.543, 5.692], [5.326, 0.741, 1.449], [1.306, 0.728, 3.66], [2.558, 5.441, 9.933], [5.508, 10.395, 9.881], [2.54, 2.824, 3.011], [4.799, 5.653, 5.475], [10.427, 3.047, 2.471], [9.756, 7.192, 9.353], [5.415, 0.91, 7.558], [2.752, 1.71, 7.194], [7.029, 5.131, 1.645], [4.611, 4.944, 2.845], [1.684, 9.336, 7.29], [2.685, 0.875, 1.227], [8.1, 7.143, 0.47], [6.298, 10.112, 3.327], [3.135, 7.09, 0.901], [3.348, 5.601, 7.536], [8.342, 9.268, 9.951], [4.251, 8.814, 7.248], [5.067, 6.606, 10.195], [5.47, 7.345, 2.317], [0.878, 6.357, 8.076], [7.631, 0.698, 9.065], [2.969, 10.434, 9.105], [7.179, 5.055, 6.265], [6.18, 8.012, 5.439], [10.324, 8.128, 6.947], [3.856, 0.438, 3.563], [6.829, 6.167, 4.024], [10.228, 8.539, 0.724]], "Si": [[3.927, 7.87, 2.07], [4.296, 2.033, 7.804], [5.802, 8.426, 7.008], [10.3, 6.799, 7.889], [10.7, 1.637, 9.696], [8.432, 10.832, 10.254], [3.939, 4.666, 6.355], [4.947, 10.637, 2.651], [9.149, 8.026, 10.584], [10.616, 3.73, 0.998], [10.882, 0.051, 4.053], [3.018, 9.07, 8.272], [3.516, 6.734, 10.294], [5.089, 3.186, 10.359], [5.928, 5.736, 2.687], [0.673, 8.685, 6.155], [10.1, 8.704, 2.341], [6.229, 10.847, 8.565], [6.29, 6.27, 5.659], [8.621, 4.406, 6.522], [6.78, 1.427, 1.263], [1.793, 2.983, 6.63], [2.024, 5.307, 8.423], [1.528, 7.033, 3.75], [2.604, 1.242, 2.806], [8.169, 5.522, 0.546]]}}, "run_times": ["melt and quench on the learned potential PET-MAD-S 1.6 (with VASP's single points, to correct its pressure), 6 runs (98 to 100 atoms): 6,763 to 7,329 s each on 4 vCPUs (AMD EPYC).", "r²SCAN+rVV10 relaxation in VASP, 6 runs (98 to 100 atoms): 259 to 435 s each on 16 vCPUs (AMD EPYC).", "r²SCAN response to a field in VASP, 4 runs (98 to 100 atoms): 782 to 1,646 s each on 16 vCPUs (AMD EPYC, Intel Xeon).", "r²SCAN+rVV10 force constants in VASP, 4 runs (98 to 100 atoms): 398 to 797 s each on 16 vCPUs (AMD EPYC, Intel Xeon).", "r²SCAN+rVV10 elastic constants in VASP, 6 runs (98 to 100 atoms): 650 to 932 s each on 16 vCPUs (AMD EPYC, Intel Xeon).", "HSE06 levels in VASP, 4 runs (98 to 100 atoms): 99 to 180 s each on 16 vCPUs (AMD EPYC, Intel Xeon).", "r²SCAN optical spectrum in VASP, 4 runs (98 to 100 atoms): 360 to 503 s each on 16 vCPUs (AMD EPYC).", "r²SCAN response to a field in VASP (again, by damped steps, as the Born charges had missed their sum rule) (100 atoms): 1,748 s on 16 vCPUs (AMD EPYC)."]}